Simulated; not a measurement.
{"formula": "C8H5MnO3", "space_group": "P2_1/c", "property": "electric field gradients and quadrupole couplings", "method": {"name": "r²SCAN+rVV10", "program": "dft", "known_error": "In our tests on 74 crystals, 83 quadrupole couplings of various elements lay typically 10% from the measured ones, and within 25% four times in five, though small ones can be far off."}, "notes": ["The gradients are for atoms at rest. Vzz is the tensor's principal value of largest size. A coupling is the size of eQVzz/h, for the isotope's tabulated quadrupole moment Q (Stone, IAEA, INDC(NDS)-0833, 2021). A site's number counts its element's sites in the structure's order.", "Our tests had no ²H. Where water or a CH₃, NH₃ or NH₄ group turns, a measured coupling is an average, and can be far smaller.", "The remaining notes are on the crystal's structure and ground state.", "In a crystal of molecules, the gap in r²SCAN+rVV10 was typically 35 to 45% narrower than by G₀W₀ in our tests."], "caution": "Some of these results are doubtful; see the notes after them.", "values": {"sites": {"Mn": {"Vzz_1e21_V_per_m2": 7.39, "asymmetry": 0.03, "Vzz_axis": "at 56° to its shortest bond (to C)", "isotope": "55Mn", "quadrupole_coupling_size_MHz": 59.0, "highest_NQR_line_MHz": 17.7}, "H1": {"Vzz_1e21_V_per_m2": 2.91, "asymmetry": 0.03, "isotope": "2H", "quadrupole_coupling_size_MHz": 0.201, "highest_NQR_line_MHz": 0.152}, "H2": {"Vzz_1e21_V_per_m2": 2.96, "asymmetry": 0.05, "isotope": "2H", "quadrupole_coupling_size_MHz": 0.204, "highest_NQR_line_MHz": 0.156}, "H3": {"Vzz_1e21_V_per_m2": 2.99, "asymmetry": 0.05, "isotope": "2H", "quadrupole_coupling_size_MHz": 0.207, "highest_NQR_line_MHz": 0.157}, "H4": {"Vzz_1e21_V_per_m2": 2.95, "asymmetry": 0.05, "isotope": "2H", "quadrupole_coupling_size_MHz": 0.204, "highest_NQR_line_MHz": 0.156}, "H5": {"Vzz_1e21_V_per_m2": 2.93, "asymmetry": 0.04, "isotope": "2H", "quadrupole_coupling_size_MHz": 0.202, "highest_NQR_line_MHz": 0.154}, "C1": {"Vzz_1e21_V_per_m2": -6.37, "asymmetry": 0.1}, "C2": {"Vzz_1e21_V_per_m2": -6.38, "asymmetry": 0.11}, "C3": {"Vzz_1e21_V_per_m2": 3.18, "asymmetry": 0.33}, "C4": {"Vzz_1e21_V_per_m2": 2.44, "asymmetry": 0.24}, "C5": {"Vzz_1e21_V_per_m2": -6.31, "asymmetry": 0.1}, "C6": {"Vzz_1e21_V_per_m2": 2.29, "asymmetry": 0.27}, "C7": {"Vzz_1e21_V_per_m2": 2.7, "asymmetry": 0.34}, "C8": {"Vzz_1e21_V_per_m2": 2.84, "asymmetry": 0.2}, "O1": {"Vzz_1e21_V_per_m2": -0.93, "asymmetry": 0.86, "isotope": "17O", "quadrupole_coupling_size_MHz": 0.578, "highest_NQR_line_MHz": 0.156}, "O2": {"Vzz_1e21_V_per_m2": 1.11, "asymmetry": 0.71, "isotope": "17O", "quadrupole_coupling_size_MHz": 0.685, "highest_NQR_line_MHz": 0.19}, "O3": {"Vzz_1e21_V_per_m2": -1.13, "asymmetry": 0.31, "isotope": "17O", "quadrupole_coupling_size_MHz": 0.701, "highest_NQR_line_MHz": 0.206}}}, "structure": {"cell": {"a": 10.563, "b": 6.785, "c": 11.801, "beta": 118.96}, "sites": [["Mn", "4e", 0.2348, 0.0051, 0.2064], ["H", "4e", 0.1479, 0.5984, 0.173], ["H", "4e", 0.1719, 0.7291, 0.4801], ["H", "4e", 0.3782, 0.7019, 0.3987], ["H", "4e", 0.4164, 0.5102, 0.5874], ["H", "4e", 0.4558, 0.055, 0.6551], ["C", "4e", 0.0741, 0.5178, 0.7173], ["C", "4e", 0.1625, 0.1923, 0.0868], ["C", "4e", 0.2356, 0.8083, 0.6841], ["C", "4e", 0.2477, 0.7157, 0.5822], ["C", "4e", 0.3069, 0.1783, 0.3337], ["C", "4e", 0.3566, 0.7521, 0.8036], ["C", "4e", 0.3775, 0.6009, 0.6388], ["C", "4e", 0.4446, 0.6242, 0.775], ["O", "4e", 0.0296, 0.0377, 0.7743], ["O", "4e", 0.1176, 0.1858, 0.5088], ["O", "4e", 0.3571, 0.2106, 0.9185]], "relaxed_in": "r²SCAN+rVV10", "starting_structure": "a measured one from the Crystallography Open Database"}, "ground_state": {"method": "r²SCAN+rVV10", "program": "dft", "energy_above_hull_meV_per_atom": 308, "magnetic_order": "none"}, "notes_on_the_results": {"notes": ["Among the atoms of Mn, Vzz lies along 2 different directions.", "By Löwdin's projections, Mn's d orbitals hold 5.97 electrons, and dxy + dx²−y² − (dxz + dyz)/2 − dz² is +0.31, with z along the axis of Vzz. These counts move charge from anions to cations, so they compare only between sites with like neighbours, and to about 0.03 electron. A positive imbalance makes Vzz more positive, but uneven p orbitals, which aren't counted, often outweigh it.", "Where the asymmetry is near 1, Vzz's sign and axis say little.", "The remaining notes are on the crystal's structure and ground state.", "Its volume ends 6% smaller than in the measured structure from which it began. The calculation leaves out thermal and zero-point expansion."]}, "run_times": {"this_property": ["r²SCAN+rVV10 single point with electric field gradients (68 atoms, 60 k-points): 20 s on 16 vCPUs (AMD EPYC).", "r²SCAN+rVV10 single point (68 atoms, 60 k-points): 38 s on 16 vCPUs (AMD EPYC).", "Together these used 15 vCPU-minutes."]}}